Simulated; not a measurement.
{"series": "Competing phases: rutile TiO₂ with n times 1 Y for Ti and 1 interstitial H, in the lowest arrangement found, stress-free", "what_changes": "the share", "about": "These values are gathered from the members' own records, and the series may have further members that aren't given here. A pair of members is compared in the methods that have both. The methods disagree on it if two put it in opposite orders, each by more than any stated margin, and it's otherwise too close to tell if one is within that margin. Signs are counted likewise. A percentage is null where the mean size is within the margin. Agreement between methods doesn't show that they're right.", "quantities": [{"quantity": "the anatase phase's energy over the rutile one's, in meV per formula unit", "methods_and_checks": [{"for": ["n = 0"], "about": "DFT in VASP at 0 K, in small ordered cells, from structures that the learned potential PET-MAD proposed. Each functional has its own relaxations, but for HSE06, which is on the r²SCAN+rVV10 structures. Of the checks against measurements that bear on such cells, r²SCAN+rVV10 passed none and missed 1, as the members' records say. Every method here puts undoped anatase, brookite and α-PbO₂-type TiO₂ below rutile, though all three are measured to lie above it."}, {"for": ["n = 1 in 16 formula units, Ti₁₅YHO₃₂", "n = 1 in 8 formula units, Ti₇YHO₁₆", "n = 2 in 8 formula units, Ti₆Y₂H₂O₁₆"], "about": "DFT in VASP at 0 K, in small ordered cells, from structures that the learned potential PET-MAD proposed. Each functional has its own relaxations, but for HSE06, which is on the r²SCAN+rVV10 structures. Of the checks against measurements that bear on such cells, r²SCAN+rVV10 passed none and missed 1, as the members' records say. A doped cell is one arrangement in one shape of cell, either of which can decide the sign of a change. Every method here puts undoped anatase, brookite and α-PbO₂-type TiO₂ below rutile, though all three are measured to lie above it."}], "members": [{"member": "n = 0", "r²SCAN+rVV10": -4.3, "PBEsol": -62.8, "LDA": -34.6, "HSE06": -91.3}, {"member": "n = 1 in 16 formula units, Ti₁₅YHO₃₂", "r²SCAN+rVV10": 8.3, "PBEsol": -49.9, "LDA": -21.7, "HSE06": -80.8}, {"member": "n = 1 in 8 formula units, Ti₇YHO₁₆", "r²SCAN+rVV10": 4.8, "PBEsol": -45.5, "LDA": -23.9, "HSE06": -73.6}, {"member": "n = 2 in 8 formula units, Ti₆Y₂H₂O₁₆", "note": "As the cell repeats, its added Y atoms form endless sheets of sites under 4.7 Å apart. The rutile cell ends in another form in the LDA than in r²SCAN+rVV10 and PBEsol, so their values are for different structures, in which some distances differ by about 1.5 Å or more, even at one volume. From some starts the learned potential relaxed the anatase cell into another structure, which it put about 14 meV per formula unit lower, so that cell is probably only metastable. The anatase cell is partly rebuilt, since its framework has 4 bonds that the ideal phase lacks.", "r²SCAN+rVV10": -38.9, "PBEsol": -83.3, "LDA": -83.7, "HSE06": -79.8}], "agreement": {"margin": 1.5, "all methods": {"on_each_member's_sign": {"agree": 2, "disagree": 2}, "on_each_pair's_order": {"agree": 3, "disagree": 2, "too_close_to_tell": 1}}, "PBEsol against r²SCAN+rVV10": {"on_each_member's_sign": {"agree": 2, "disagree": 2}, "on_each_pair's_order": {"agree": 5, "disagree": 1}, "mean_difference": -52.9, "mean_absolute_difference_as_percent_of_the_mean_size": 375.5, "mean_absolute_difference_in_changes_between_members_as_percent_of_their_mean_size": 33.3}, "LDA against r²SCAN+rVV10": {"on_each_member's_sign": {"agree": 2, "disagree": 2}, "on_each_pair's_order": {"agree": 6, "disagree": 0}, "mean_difference": -33.5, "mean_absolute_difference_as_percent_of_the_mean_size": 237.7, "mean_absolute_difference_in_changes_between_members_as_percent_of_their_mean_size": 32.2}, "HSE06 against r²SCAN+rVV10": {"on_each_member's_sign": {"agree": 2, "disagree": 2}, "on_each_pair's_order": {"agree": 3, "disagree": 2, "too_close_to_tell": 1}, "mean_difference": -73.8, "mean_absolute_difference_as_percent_of_the_mean_size": 524.7, "mean_absolute_difference_in_changes_between_members_as_percent_of_their_mean_size": 101.7}}}]}